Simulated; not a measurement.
{"formula": "La6As3Te2Se", "space_group": "C2/m", "property": "relaxed structure and formation energy", "method": {"name": "r²SCAN+rVV10", "program": "dft"}, "notes": ["A learned potential took the relaxation's first steps, and DFT finished it. No distortion of lower symmetry was looked for, except any that an order of spins or orbitals brings, so the crystal may be unstable against one.", "The values with spin–orbit coupling rest on a further run, with no atom moved. All the others leave it out.", "The hull is built from a list of measured and predicted phases of these elements, in the same method. Most of those were relaxed by a learned potential and then loosely by DFT, which in a few left the potential's cell as it was.", "The states at the Fermi level are averaged over about 0.1 eV.", "A label such as La1 counts that element's sites, in the structure's order.", "Our list of phases has no other structure of this formula, so none was compared."], "values": {"formation_energy_eV_per_atom": -1.963, "energy_above_hull_meV_per_atom": 10, "cohesive_energy_eV_per_atom": 5.49, "band_gap_eV": 0.0, "states_at_fermi_level_per_eV_per_atom": 0.42, "unenhanced_sommerfeld_coefficient_mJ_per_K2_per_mol_of_atoms": 0.98, "density_g_per_cm3": 6.29, "volume_Å3_per_atom": 30.62, "magnetic_order": "none", "formation_energy_with_spin_orbit_eV_per_atom": -1.962, "band_gap_with_spin_orbit_eV": 0.0, "states_at_fermi_level_with_spin_orbit_per_eV_per_atom": 0.42, "dimensions_of_bonding": 3, "is_polar": false, "nearest_neighbours_Å": {"La–As": 3.02, "La–Se": 3.16, "La–Te": 3.23}, "neighbours": {"La1": "3 As at 3.02 Å and 3 Te (2 at 3.25 and 1 at 3.26 Å) [LaAs₃Te₃ octahedron, angles 85 to 94°]", "La2": "3 As (2 at 3.02 and 1 at 3.08 Å), 1 Se at 3.16 Å and 2 Te at 3.24 Å [LaAs₃SeTe₂ octahedron, angles 85 to 93°]", "La3": "3 As (1 at 3.03 and 2 at 3.09 Å), 2 Se at 3.17 Å and 1 Te at 3.23 Å [LaAs₃Se₂Te octahedron]", "As1": "6 La (2 at 3.02 and 4 at 3.09 Å)", "As2": "6 La (4 at 3.02, 1 at 3.03 and 1 at 3.08 Å)", "Te": "6 La at 3.23 to 3.26 Å", "Se": "6 La (2 at 3.16 and 4 at 3.17 Å)"}, "lowest_mixture_of_other_formulas": [{"formula": "La2AsTe", "space_group": "R-3m", "share_of_atoms": 0.667, "formation_energy_eV_per_atom": -1.906, "structure_is_from": "Alexandria"}, {"formula": "La2AsSe", "space_group": "R-3m", "share_of_atoms": 0.333, "formation_energy_eV_per_atom": -2.109, "structure_is_by_analogy": true}], "energy_above_that_mixture_meV_per_atom": 10}, "structure": {"cell": {"a": 19.363, "b": 4.396, "c": 8.908, "beta": 104.29}, "sites": [["La", "4i", 0.1606, 0, 0.0985], ["La", "4i", 0.1682, 0, 0.5674], ["La", "4i", 0.494, 0, 0.7531], ["As", "2a", 0, 0, 0], ["As", "4i", 0.3324, 0, 0.6651], ["Te", "4i", 0.3337, 0, 0.1664], ["Se", "2c", 0, 0, 0.5]], "relaxed_in": "r²SCAN+rVV10", "before_relaxation": {"source": "a calculated one from the Alexandria database", "space_group": "C2/m", "cell": {"a": 19.419, "b": 4.413, "c": 8.921, "beta": 104.2}, "sites": [["La", "4i", 0.1606, 0, 0.0982], ["La", "4i", 0.1682, 0, 0.5676], ["La", "4i", 0.494, 0, 0.7529], ["As", "2a", 0, 0, 0], ["As", "4i", 0.3322, 0, 0.6651], ["Te", "4i", 0.3337, 0, 0.1664], ["Se", "2c", 0, 0, 0.5]]}}, "notes_on_the_results": {"notes": ["Through its 3 As and 3 Te, La1 shares edges with 12 La, and corners with 6 La (La–As/Te–La 178 to 180°). Through its 3 As, 2 Te and 1 Se, La2 shares edges with 12 La, and corners with 6 La (La–As/Se/Te–La 178 to 180°). Through its 3 As, 1 Te and 2 Se, La3 shares edges with 12 La, and corners with 6 La (La–As/Se/Te–La 178 to 180°).", "The formation energy is relative to double hcp La, grey As, trigonal Te and trigonal Se.", "No lower state came from starting with parallel spins."], "on_the_method": {"known_error": "On compounds with a large volume per atom in our tests, it missed measured formation enthalpies by 0.06 eV per atom and volumes by 1.7% on average. Its competing phases and elements may have used any of our builds. Put on one zero, their energies agreed within 0.13 meV per atom in nine of ten, but about one magnetic run in fifty ended in another state."}}, "run_times": {"relaxation_and_ground_state": ["The learned potential PET-MAD, first guess at the structure, which DFT may not use (12 atoms): 8 s on 4 vCPUs (AMD EPYC).", "r²SCAN+rVV10 single point (12 atoms, 24 k-points, spin-polarised): 33 s on 4 vCPUs (AMD EPYC).", "r²SCAN+rVV10 single point, 4 runs (12 atoms): from 8 s (96 k-points, light settings) to 24 s (288 k-points) on 16 vCPUs (AMD EPYC), summing to 66 s.", "r²SCAN+rVV10 relaxation (12 atoms, 120 k-points, 4 steps): 18 s on 16 vCPUs (AMD EPYC).", "r²SCAN+rVV10 single point with band energies (12 atoms, 135 k-points, bands at 196 k-points): 26 s on 16 vCPUs (AMD EPYC).", "r²SCAN+rVV10 single point with density of states (12 atoms, 80 k-points, 640-point k-mesh for the density of states): 26 s on 16 vCPUs (AMD EPYC).", "r²SCAN+rVV10+SOC single point with density of states (12 atoms, 80 k-points, 640-point k-mesh for the density of states): 2.2 min on 16 vCPUs (AMD EPYC).", "Together these used 74 vCPU-minutes."]}}